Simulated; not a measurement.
{"property": "hyperfine couplings of a paramagnetic defect, as ESR and ENDOR would see them", "host": "hafnon, HfSiO₄", "formula": "HfSiO4", "defect": "Si on a site of Hf next to Si on a site of Hf", "symbol": "Si_Hf–Si_Hf", "charge": 1, "spin_S": "1/2", "method": "Every coupling is calculated by DFT, and not measured, in the plane-wave PAW program VASP 6.6.1 (a patched build), with the tensors as in Szász, Hornos, Marsman and Gali (Phys. Rev. B 88, 075202). Each is under its method's name: the screened hybrid HSE06; DD-PBE0, an unscreened hybrid with a share of 1/ε∞ = 0.269 of exact exchange (with ε∞ from r²SCAN in our DFT code); the meta-GGA r²SCAN; or the GGA PBEsol. With less exact exchange a trapped carrier tends to spread further. The cell has 180 sites, on r²SCAN's lattice from our DFT code, with the Γ point alone, a cutoff of 400 eV and the PAW files Hf_sv, O and Si_GW. The starting structure and the spin came from an earlier search over sites, shapes and spins, in r²SCAN and HSE06 in our DFT code. HSE06 relaxed it at that spin, aiming at forces under 0.05 eV/Å. Each method was then made self-consistent at that one structure and spin, from HSE06's orbitals. The contact term includes VASP's perturbative term for the core's polarisation at O, which VASP finds with a GGA's potential in every method. It leaves out the frozen core's polarisation at Hf and Si. No quadrupole coupling is given for Hf, as the field gradient there depends too much on the PAW file or on spin–orbit coupling. The calculation is scalar-relativistic, with no spin–orbit coupling, and so has no g shift and no orbital term. It has no vibrations either. Nuclear spins, moments and abundances are from EasySpin's table, after Stone (IAEA INDC(NDS)-0658 and 0650).", "lab_check": "For nuclei other than transition-metal guests' own, the method passed its check against 73 measured couplings of 45 centres: HSE06's median error in a coupling's size was 7%, with 65 within 30%. DD-PBE0's was 7%, r²SCAN's 10% and PBEsol's 19%. HSE06's median error in 16 measured quadrupole couplings' sizes was 8%, and 58 of 71 centres had the point group of their source's model. Signs weren't checked, and many of the measured values were read from abstracts or from others' tables. Another 8 measured centres have no finished calculation.", "known_error": "In tests in HSE06 on a few centres, the largest coupling of the atom with the most spin changed by up to 7% in a cell twice as large (5 centres, in SiC, AlN, Si₃N₄ and HfO₂), by up to 3% with a higher cutoff and finer grids (9 centres), and by under 1% when relaxed further (10). In the first two of those tests, weaker couplings changed by up to 11% and 6%. All of those were at the Γ point. For five more centres in smaller cells of InGaZnO₄, In₂O₃ and ZnO, three of them at a mean-value point, the higher cutoff and finer grids changed none by over 4%. In narrower gaps the spin reaches further, and the errors are larger: for Se⁺ in Si, in PBEsol, 512 sites on a mesh changed the nearest Si's coupling by about 20%, and a weaker one by over a factor of two. Each PAW file was tested on a few small radicals or free ions, against all-electron X2C in PySCF in the same functional, with the coupling's operator by our own code. Each isotope below has VASP's error in a for the worst test with s-like spin, and for the worst with pure p or d spin, whose a comes from polarisation alone, where there was such a test. Those errors are percentages of the all-electron HSE06 value, and a positive one lies on the side away from zero. With p or d spin, much of r²SCAN's and PBEsol's difference from HSE06 in a is this error in the core's treatment, so b and the atoms' spins compare the functionals more fairly. The field gradients weren't tested in that way. Quadrupole couplings of B, Zn, Ga, Ge and In may be somewhat off. Searching 61 defects again, with three times the random moves, found a lower state at 7 of their 183 stable charges (4%).", "definitions": "Couplings are for H = S·A·I, with the state's whole spin S, and include the sign of the isotope's magnetic moment. The isotropic part a is the contact term. The axial part b is half of the dipolar principal value of largest size, so an axial tensor has a + 2b along its axis and a − b across it. At g = 2, 28.0 MHz splits a line by 1 mT. Vzz is the electric field gradient's principal value of largest size, and η is |Vxx − Vyy|/|Vzz|. In the methods other than HSE06, b and Vzz are from the principal values whose axes lie nearest to HSE06's. An atom's spin is the net spin, in electrons, of all the space that is nearer to it than to any other atom, so a vacancy's is shared among its neighbours. The parts by angular momentum are those within its PAW sphere, which misses much of a diffuse orbital and can take in some of a neighbour's. Places are in Å from the defect's middle. They and the axes are in the Cartesian frame of the primitive cell below. A small v is a vacancy.", "structure_in_HSE06": {"in_words": "One Si lies between the sites, with 4 O at 1.60 to 1.71 Å. One Si lies between the sites, with 4 O at 1.59 to 1.68 Å. An 8-fold site of Hf is empty, 1.85 Å from the Si and 2.10 Å from the Si. An 8-fold site of Hf is empty, 5.05 Å from the Si and 2.04 Å from the Si. The two empty sites are 3.61 Å apart. Those two atoms are 3.90 Å apart. A host's atom between the sites, with an empty site beside it, has sometimes just swung aside, with its bonds whole.", "atoms_as_element_x_y_z_spin": ["Si -2.08 1.28 0.98 0.00", "Si 0.71 -1.10 -0.34 0.00", "O 0.30 -0.23 -1.62 0.00", "O -3.08 0.04 0.89 0.00", "O 1.05 -0.23 0.96 0.00", "O -1.02 1.86 -0.08 0.00", "O -1.16 1.17 2.34 0.00", "O 2.00 -2.13 -0.56 0.00", "O -0.60 -2.12 -0.09 0.00", "O -2.89 2.75 1.30 0.00", "O 4.39 -0.15 -1.51 0.89", "O 2.33 2.06 -0.68 0.01", "O -1.03 -1.43 2.48 0.00", "O -2.32 -0.07 -1.62 0.00", "O 2.38 1.23 -3.18 0.01", "O 2.35 -1.44 -3.17 0.00", "O 3.70 -0.14 1.05 0.00", "Hf -0.77 3.46 2.05 0.00", "Si -4.38 -0.09 1.97 0.00", "O -4.31 1.93 -0.70 0.00", "Si 2.29 -3.42 0.47 0.00", "Si -0.92 -3.41 -1.09 0.00", "Si -4.29 3.13 0.38 0.00"]}, "spin_on_all_atoms_by_element": {"HSE06": {"Hf": -0.01, "O": 1.01, "Si": -0.01}, "DD-PBE0": {"Hf": -0.01, "O": 1.01, "Si": -0.01}, "r²SCAN": {"Hf": -0.01, "O": 1.02, "Si": -0.01}, "PBEsol": {"Hf": -0.01, "O": 1.02, "Si": -0.01}}, "isotopes": {"²⁹Si": {"I": "1/2", "γ/2π_MHz/T": -8.465, "natural_abundance_percent": 4.6832, "tests_on_radicals": {"with s-like spin": {"all_electron_a_in_HSE06_MHz": -416, "VASP's_error_percent": {"HSE06": 1, "r²SCAN": -5, "PBEsol": 2}}, "with pure p spin": {"all_electron_a_in_HSE06_MHz": -145, "VASP's_error_percent": {"HSE06": 3, "r²SCAN": -15, "PBEsol": 8}}, "VASP's_error_in_b_in_HSE06_percent": -1}}, "¹⁷O": {"I": "5/2", "γ/2π_MHz/T": -5.774, "Q_barn": -0.0256, "natural_abundance_percent": 0.038, "tests_on_radicals": {"with s-like spin": {"all_electron_a_in_HSE06_MHz": -275, "VASP's_error_percent": {"HSE06": 3, "r²SCAN": 15, "PBEsol": 6}}, "with pure p spin": {"all_electron_a_in_HSE06_MHz": -58.8, "VASP's_error_percent": {"HSE06": 5, "r²SCAN": 69, "PBEsol": 19}}, "VASP's_error_in_b_in_HSE06_percent": 2}}, "¹⁷⁷Hf": {"I": "7/2", "γ/2π_MHz/T": 1.728, "Q_barn": 3.37, "natural_abundance_percent": 18.6, "tests_on_radicals": {"with pure d spin": "none", "with s-like spin": {"all_electron_a_in_HSE06_MHz": 511, "VASP's_error_percent": {"HSE06": 10, "r²SCAN": 10, "PBEsol": 12}}, "VASP's_error_in_b_in_HSE06_percent": -7}}}, "about_the_shells": "No symmetry was imposed on the runs. The approximate point group has those of the crystal's operations that keep the nearby atoms within 0.07 Å (0.2 Å in a flexible network, if its bonds match), and the main spins and their couplings within 15%, in HSE06 or on a mesh if one was run. Spins and tensors are averaged over it, since the supercell and its k-point often have less symmetry than the defect. Where they split like nuclei by more than that, the group found is too low. A shell is the nuclei of one element that lie about as far from the defect's middle and whose principal values match within about 5% of the largest, by symmetry or by chance. Its values are their mean, and its place, neighbours and axis are those of one of them. Only the defect's own atoms, those with the most spin and the most strongly coupled are given, and none that lies nearly as close to the defect's image in the next cell. The values are for one frozen structure, whose spin can be gathered on fewer atoms than ESR finds. A real centre that hops or tunnels between like distortions shows their average, and one on another of the host's sites may differ.", "approximate_point_group": "C1", "shells": [{"nucleus": "²⁹Si", "count": 1, "role": "the defect's own", "place_Å": "0.71 -1.10 -0.34", "from_the_nearest_atom_with_the_most_spin_Å": 3.97, "neighbours": "4 O at 1.59 to 1.68 Å", "spin_on_each_atom": {"HSE06": 0.0, "DD-PBE0": 0.0, "r²SCAN": 0.0, "PBEsol": 0.0}, "isotropic_a_MHz": {"HSE06": 0.01, "DD-PBE0": 0.02, "r²SCAN": 0.02, "PBEsol": 0.04}, "axial_b_MHz": {"HSE06": -0.21, "DD-PBE0": -0.22, "r²SCAN": -0.2, "PBEsol": -0.17}, "principal_values_in_HSE06_MHz": [-0.42, 0.23, 0.22], "axis_of_b_in_HSE06": "0.92 0.24 -0.31"}, {"nucleus": "²⁹Si", "count": 1, "role": "the defect's own", "place_Å": "-2.08 1.28 0.98", "from_the_nearest_atom_with_the_most_spin_Å": 7.07, "neighbours": "4 O at 1.60 to 1.71 Å", "spin_on_each_atom": {"HSE06": 0.0, "DD-PBE0": 0.0, "r²SCAN": 0.0, "PBEsol": 0.0}, "isotropic_a_MHz": {"HSE06": 0.0, "DD-PBE0": 0.01, "r²SCAN": 0.01, "PBEsol": 0.03}, "axial_b_MHz": {"HSE06": -0.04, "DD-PBE0": -0.04, "r²SCAN": -0.04, "PBEsol": -0.04}, "principal_values_in_HSE06_MHz": [-0.07, 0.06, 0.01]}, {"nucleus": "¹⁷O", "count": 1, "role": "the one with the most spin in HSE06", "place_Å": "4.39 -0.15 -1.51", "neighbours": "1 Si at 1.70 Å and 1 Hf at 2.35 Å", "spin_on_each_atom": {"HSE06": 0.886, "DD-PBE0": 0.896, "r²SCAN": 0.792, "PBEsol": 0.614}, "spin_in_its_sphere_in_HSE06": {"s": 0.012, "p": 0.697}, "isotropic_a_MHz": {"HSE06": -41.0, "DD-PBE0": -42.2, "r²SCAN": -87.4, "PBEsol": -17.8}, "core's_part_of_a_in_HSE06_MHz": 110, "axial_b_MHz": {"HSE06": -131, "DD-PBE0": -132, "r²SCAN": -118, "PBEsol": -89.4}, "principal_values_in_HSE06_MHz": [-302, 91.2, 88.0], "axis_of_b_in_HSE06": "-0.16 0.99 -0.05", "quadrupole_coupling_eQVzz/h_MHz": {"HSE06": -14.8, "DD-PBE0": -15.0, "r²SCAN": -13.0, "PBEsol": -9.19}, "η_in_HSE06": 0.35}, {"nucleus": "²⁹Si", "count": 1, "place_Å": "5.69 -0.10 -2.59", "from_the_nearest_atom_with_the_most_spin_Å": 1.7, "neighbours": "4 O at 1.61 to 1.70 Å", "spin_on_each_atom": {"HSE06": -0.004, "DD-PBE0": -0.004, "r²SCAN": -0.008, "PBEsol": -0.004}, "spin_in_its_sphere_in_HSE06": {"s": -0.004, "p": -0.009, "d": 0.003}, "isotropic_a_MHz": {"HSE06": 32.9, "DD-PBE0": 32.9, "r²SCAN": 33.2, "PBEsol": 27.2}, "axial_b_MHz": {"HSE06": -1.04, "DD-PBE0": -1.03, "r²SCAN": -0.89, "PBEsol": -0.69}, "principal_values_in_HSE06_MHz": [34.3, 33.5, 30.8], "axis_of_b_in_HSE06": "-0.57 -0.13 0.81"}, {"nucleus": "¹⁷O", "count": 1, "place_Å": "5.63 -2.14 0.00", "from_the_nearest_atom_with_the_most_spin_Å": 2.8, "neighbours": "1 Si at 1.63 Å and 2 Hf at 2.12 to 2.28 Å", "spin_on_each_atom": {"HSE06": 0.022, "DD-PBE0": 0.021, "r²SCAN": 0.029, "PBEsol": 0.032}, "spin_in_its_sphere_in_HSE06": {"s": 0.001, "p": 0.02}, "isotropic_a_MHz": {"HSE06": -4.68, "DD-PBE0": -4.8, "r²SCAN": -5.71, "PBEsol": -2.92}, "core's_part_of_a_in_HSE06_MHz": 3.34, "axial_b_MHz": {"HSE06": -4.36, "DD-PBE0": -4.2, "r²SCAN": -5.32, "PBEsol": -5.36}, "principal_values_in_HSE06_MHz": [-13.4, -0.38, -0.26], "axis_of_b_in_HSE06": "-0.60 0.60 -0.53", "quadrupole_coupling_eQVzz/h_MHz": {"HSE06": 2.85, "DD-PBE0": 2.84, "r²SCAN": 2.6, "PBEsol": 2.46}, "η_in_HSE06": 0.88}, {"nucleus": "¹⁷⁷Hf", "count": 1, "place_Å": "5.60 -0.08 0.49", "from_the_nearest_atom_with_the_most_spin_Å": 2.35, "neighbours": "8 O at 1.98 to 2.35 Å", "spin_on_each_atom": {"HSE06": -0.008, "DD-PBE0": -0.008, "r²SCAN": -0.009, "PBEsol": -0.007}, "spin_in_its_sphere_in_HSE06": {"p": -0.001, "d": -0.008}, "isotropic_a_MHz": {"HSE06": -12.0, "DD-PBE0": -12.0, "r²SCAN": -11.8, "PBEsol": -9.94}, "axial_b_MHz": {"HSE06": -0.48, "DD-PBE0": -0.49, "r²SCAN": -0.49, "PBEsol": -0.41}, "principal_values_in_HSE06_MHz": [-12.9, -11.7, -11.3], "axis_of_b_in_HSE06": "0.56 0.14 0.82"}, {"nucleus": "¹⁷⁷Hf", "count": 1, "place_Å": "5.59 -0.11 -5.56", "from_the_nearest_atom_with_the_most_spin_Å": 4.23, "neighbours": "8 O at 2.07 to 2.30 Å", "spin_on_each_atom": {"HSE06": 0.0, "DD-PBE0": 0.0, "r²SCAN": 0.0, "PBEsol": 0.0}, "isotropic_a_MHz": {"HSE06": -1.27, "DD-PBE0": -1.24, "r²SCAN": -1.3, "PBEsol": -1.43}, "axial_b_MHz": {"HSE06": 0.13, "DD-PBE0": 0.12, "r²SCAN": 0.14, "PBEsol": 0.14}, "principal_values_in_HSE06_MHz": [-1.45, -1.36, -1.02], "axis_of_b_in_HSE06": "0.04 0.99 -0.15"}, {"nucleus": "¹⁷⁷Hf", "count": 1, "place_Å": "8.91 -0.08 -1.04", "from_the_nearest_atom_with_the_most_spin_Å": 4.55, "neighbours": "8 O at 2.11 to 2.28 Å", "spin_on_each_atom": {"HSE06": 0.0, "DD-PBE0": 0.0, "r²SCAN": -0.001, "PBEsol": -0.001}, "isotropic_a_MHz": {"HSE06": -1.27, "DD-PBE0": -1.26, "r²SCAN": -1.24, "PBEsol": -1.25}, "axial_b_MHz": {"HSE06": 0.05, "DD-PBE0": 0.05, "r²SCAN": 0.07, "PBEsol": 0.08}, "principal_values_in_HSE06_MHz": [-1.36, -1.27, -1.17]}], "agreement_between_methods": {"about": "Each is against HSE06. The overlap is 1 − Σ|s − s′|/Σ(|s| + |s′|) over all atoms, and is 1 where their spins are the same. The counts and the mean are over the shells above that have a principal value of 5 MHz or more in HSE06, and the mean is of the changes' sizes, in the principal value whose axis lies nearest to that of HSE06's largest. DD-PBE0 has nearly HSE06's share of exact exchange in this host, so their agreement is little test.", "DD-PBE0": {"overlap_of_the_atoms'_spins": 0.99, "shells_with_the_same_sign_of_a": "4 of 4", "same_strongest_shell": true, "mean_change_in_the_largest_principal_value_percent": 1}, "r²SCAN": {"overlap_of_the_atoms'_spins": 0.9, "shells_with_the_same_sign_of_a": "4 of 4", "same_strongest_shell": true, "mean_change_in_the_largest_principal_value_percent": 8}, "PBEsol": {"overlap_of_the_atoms'_spins": 0.73, "shells_with_the_same_sign_of_a": "4 of 4", "same_strongest_shell": true, "mean_change_in_the_largest_principal_value_percent": 18}}, "host_crystal": {"space_group": "I4_1/amd", "primitive_cell_Å": ["3.2906 3.2906 2.9854", "-3.2906 -3.2906 2.9854", "3.2906 -3.2906 -2.9854"], "supercell_matrix": [[3, 1, 1], [-1, 0, 2], [-2, -3, -2]], "nearest_image_Å": 13.7}, "run_times": ["a rough start in PBEsol or PBEsol+U, an HSE06 relaxation, and the couplings in HSE06 and then in the three other methods, in VASP (180 atoms): 16,287 s on 16 vCPUs (Intel Xeon)."]}